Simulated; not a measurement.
{"formula": "CaRh2Si2", "space_group": "I4/mmm", "property": "vacancy", "of": {"defect": "Ca vacancy", "charge": 0}, "method": {"name": "r²SCAN supercell, relaxed in a fixed cell", "program": "dft", "known_error": "In 25 pure metals the vacancy's energy was 0.3 eV from the measured one on average and up to 1.1 eV off; no alloy or metallic compound was checked, and of magnetic compounds only two oxides, whose O vacancies were 0.3 and 0.9 eV too high."}, "notes": ["It is in a supercell of 60 atoms that repeats every 10.0 Å.", "In the compound the chemical potential of Ca is at most its element's, and wherever it is lower, the vacancy costs less by as much."], "caution": "Some of these results are doubtful; see the notes after them.", "values": {"formation_energy_with_its_atom_put_in_its_element_eV": 3.57, "the_same_with_no_atom_moved_eV": 3.61, "element_as": "fcc Ca (space group Fm-3m)", "change_of_net_moment_muB": 0.0}, "structure": {"cell": {"a": 4.072, "c": 10.013}, "sites": [["Ca", "2a", 0, 0, 0], ["Rh", "4d", 0, 0.5, 0.25], ["Si", "4e", 0, 0, 0.3726]], "relaxed_in": "r²SCAN", "starting_structure": "a calculated one from the Materials Project"}, "ground_state": {"method": "r²SCAN", "program": "dft", "energy_above_hull_meV_per_atom": 0, "magnetic_order": "none"}, "notes_on_the_results": {"notes": ["The energy with no atom moved is rough, since it adds the gain by relaxing as found on the relaxation's coarser k-points.", "Relaxing moves the nearest atoms: 10 Si by 0.03 Å inwards on average; 8 Rh by under 0.01 Å.", "The final run's finer k-points lowered the vacancy's energy by 0.09 eV, which is included. A learned potential (PET-OMat) gave DFT its first guess, and found no other low minimum by pushing the atoms around this vacancy."]}, "run_times": {"this_property": ["The learned potential PET-OMat, relaxations of a supercell with a vacancy (59 atoms, 1 defect position): 32 s on 16 vCPUs (AMD EPYC).", "r²SCAN relaxation in a fixed cell, 2 runs (16 k-points, 4 steps): 16 s (60 atoms) and 22 s (59 atoms) on 16 vCPUs (AMD EPYC).", "r²SCAN single point, 4 runs (59 atoms): from 14 s (16 k-points) to 70 s (144 k-points) on 16 vCPUs (AMD EPYC), summing to 2.2 min.", "r²SCAN single point, 2 runs (5 atoms): 5 s (192 k-points) and 11 s (1,728 k-points) on 4 vCPUs (AMD EPYC).", "Together these used 56 vCPU-minutes.", "Its runs, timed or not, include those on the perfect crystal, but not any shared ones behind its element's energy."]}}